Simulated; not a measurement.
{"formula": "C38H18O12S2", "space_group": "P-1", "property": "effective masses", "method": {"name": "r²SCAN+rVV10 without spin–orbit coupling or phonons, as the bare bands' conductivity masses, averaged over each edge's carriers at 300 K", "program": "The DFT code and BoltzTraP2 26.3.1"}, "notes": ["A carrier's mass is the harmonic mean over directions.", "The distance to the next band is the least at one k-point, among the states within 0.1 eV of the edge.", "A density-of-states mass gives the effective density of states at 300 K, and can lie under the conductivity mass where a band isn't parabolic.", "Coordinates of k are in the reciprocal axes of the conventional cell."], "caution": "Some of these results are doubtful; see the notes after them.", "structure": {"cell": {"a": 8.315, "b": 8.831, "c": 10.167, "alpha": 97.93, "beta": 103.3, "gamma": 108.96}, "sites": [["C", "2i", 0.0158, 0.3518, 0.3164], ["C", "2i", 0.053, 0.2185, 0.3513], ["C", "2i", 0.0578, 0.3799, 0.7525], ["C", "2i", 0.0748, 0.5811, 0.2067], ["C", "2i", 0.0977, 0.246, 0.7901], ["C", "2i", 0.1118, 0.4462, 0.2397], ["C", "2i", 0.1206, 0.8038, 0.0886], ["C", "2i", 0.1528, 0.4775, 0.6769], ["C", "2i", 0.1658, 0.6732, 0.1276], ["C", "2i", 0.189, 0.185, 0.3099], ["C", "2i", 0.2008, 0.8879, 0.0016], ["C", "2i", 0.2286, 0.2061, 0.749], ["C", "2i", 0.2434, 0.4054, 0.1949], ["C", "2i", 0.2846, 0.2749, 0.2315], ["C", "2i", 0.2919, 0.6263, 0.0799], ["C", "2i", 0.2866, 0.441, 0.6375], ["C", "2i", 0.3198, 0.3045, 0.673], ["C", "2i", 0.3243, 0.8377, 0.9541], ["C", "2i", 0.3729, 0.7092, 0.9927], ["H", "2i", 0.0188, 0.8534, 0.5878], ["H", "2i", 0.1632, 0.9859, 0.9681], ["H", "2i", 0.2242, 0.0854, 0.3425], ["H", "2i", 0.2603, 0.1013, 0.772], ["H", "2i", 0.3595, 0.5156, 0.5787], ["H", "2i", 0.3896, 0.2425, 0.2043], ["H", "2i", 0.3823, 0.898, 0.8807], ["H", "2i", 0.4203, 0.2715, 0.6379], ["H", "2i", 0.4673, 0.6709, 0.9533], ["O", "2i", 0.0083, 0.1573, 0.8689], ["O", "2i", 0.1132, 0.608, 0.643], ["O", "2i", 0.2345, 0.9263, 0.4792], ["O", "2i", 0.329, 0.4945, 0.1141], ["O", "2i", 0.4105, 0.7516, 0.4824], ["O", "2i", 0.4735, 0.9661, 0.6892], ["S", "2i", 0.4052, 0.9114, 0.5376]], "relaxed_in": "r²SCAN+rVV10", "starting_structure": "a measured one from the Crystallography Open Database"}, "values": {"electron_mass_mₑ": 3.9, "electron_masses_by_direction_mₑ": {"at 16° from [11−1]": 1.8, "at 20° from the normal to the ac plane": 5.9, "at 19° from a": 18}, "electron_density_of_states_mass_mₑ": 4.9, "effective_density_of_conduction_states_at_300_K_per_cm3": 2.7e+20, "conduction_bottom_at": "zone-boundary point k = (0, 0.5, −0.5)", "distance_to_the_next_conduction_band_eV": 0.09, "hole_mass_mₑ": 15, "hole_masses_by_direction_mₑ": {"at 4° from a": 7.6, "at 15° from the normal to the ab plane": 20, "normal to the ac plane": 48}, "hole_density_of_states_mass_mₑ": 11, "effective_density_of_valence_states_at_300_K_per_cm3": 8.7e+20, "valence_top_at": "near k = (−0.45, 0.28, 0.42)", "distance_to_the_next_valence_band_eV": 0.0}, "ground_state": {"method": "r²SCAN+rVV10", "program": "dft", "energy_above_hull_meV_per_atom": 256, "magnetic_order": "none"}, "notes_on_the_results": {"notes": ["HSE06 puts the valence top at zone-boundary point k = (−0.5, 0.5, 0.5), so the holes' masses may differ from these.", "The remaining notes are on the crystal's structure and ground state.", "In our tests on crystals of molecules, so narrow a gap in r²SCAN+rVV10 was typically 25 to 40% narrower than HSE06's, which may itself be too narrow."], "on_the_method": {"known_error": "We have no test on crystals of molecules or on bands as narrow as its electrons' and holes', whose masses depend strongly on the functional, and whose real carriers often hop as small polarons."}}, "run_times": {"this_property": ["r²SCAN+rVV10 single point with band energies, 5 runs (70 atoms, 18 k-points): from 12 s (bands at 1 k-point) to 61 s (bands at 320 k-points) on 16 vCPUs (AMD EPYC), summing to 3.3 min.", "BoltzTraP2, band interpolation and Boltzmann transport (70 atoms, 9 bands, 303 irreducible k-points): 4 s on 4 vCPUs (Intel Xeon).", "Together these used 53 vCPU-minutes."]}}